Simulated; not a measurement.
{"formula": "Rb2MgSnSe4", "space_group": "I-42m", "property": "Mössbauer parameters", "of": {"nucleus": "119Sn"}, "method": {"name": "r²SCAN+rVV10", "program": "dft", "known_error": "In our tests its isomer shifts missed 27 measured ones by 0.12 mm/s on average, and its splittings were typically a quarter off, and too large for tin(II)."}, "notes": ["The parameters are for atoms at rest. Velocities are for the γ ray of 23.87 keV. The splitting has the sign of eQVzz, for the excited level's tabulated quadrupole moment Q of −132 mb (Stone, IAEA, INDC(NDS)-0833, 2021).", "The isomer shift is against CaSnO₃ or SnO₂, from the density at the nucleus by a straight line that is fitted to the measured shifts of 27 sites. How well it ranks similar crystals hasn't been tested.", "Spin–orbit coupling is left out, which can move the gradients at and beside Sn. In our tests it moved some heavy elements' by next to nothing, and Bi's in Bi₂Se₃ by over half.", "The remaining notes are on the crystal's structure and ground state.", "The gap in r²SCAN+rVV10 is typically 20 to 30% too narrow, by our tests.", "With spin–orbit coupling a gap in r²SCAN+rVV10 is usually too narrow, so it needn't be nearer the real one than the gap without."], "structure": {"cell": {"a": 8.284, "c": 6.87}, "sites": [["Rb", "4c", 0, 0.5, 0], ["Mg", "2a", 0, 0, 0], ["Sn", "2b", 0, 0, 0.5], ["Se", "8i", 0.1651, 0.1651, 0.2582]], "relaxed_in": "r²SCAN+rVV10", "starting_structure": "a calculated one, made by putting other elements into a structure from the Materials Project or the Crystallography Open Database and relaxing it with the learned potential PET-OMat"}, "values": {"sites": {"Sn": {"isomer_shift_mm_per_s": 1.51, "quadrupole_splitting_mm_per_s": 0.31, "Vzz_1e21_V_per_m2": -3.68, "asymmetry": 0, "Vzz_axis": "along c"}}}, "ground_state": {"method": "r²SCAN+rVV10", "program": "dft", "energy_above_hull_meV_per_atom": 0, "magnetic_order": "none"}, "notes_on_the_results": {"notes": ["By Löwdin's projections, Sn's valence shell holds 1.25 s and 2.12 p electrons, of which the p orbital along the axis of Vzz holds 0.72 electrons, and the two across it 0.70 each on average. These counts move charge from anions to cations, so they compare only between sites with like neighbours, and to about 0.03 electron. In our tests an imbalance of under 0.2 electron followed the gradient poorly. In a few test crystals an s electron was worth about +3.6 mm/s of shift, and a p electron −0.4."]}, "run_times": {"this_property": ["r²SCAN+rVV10 single point with electric field gradients (8 atoms, 192 k-points): 47 s on 4 vCPUs (Intel Xeon).", "r²SCAN+rVV10 single point (8 atoms, 192 k-points): 58 s on 4 vCPUs (Intel Xeon).", "Together these used 7.0 vCPU-minutes."]}}